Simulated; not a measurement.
{"title": "The residual resistivity of TaN (WC type) with Al on sites of Ta, 11.8 for each 100 of all its sites, which is 24% of its Ta sites", "composition, at.%": {"Ta": 38.2, "N": 50.0, "Al": 11.8}, "the perfect crystal": "TaN (WC type), P-6m2 (187)", "series": ["The residual resistivity of TaN (WC type) with Al on sites of Ta", "The residual resistivity of TaN (WC type) with defects, about 12 for each 100 of all the crystal's sites", "The residual resistivity of nitrides with Al on sites of the other element, about 12 for each 100 of all the crystal's sites"], "method": "The Kubo–Greenwood formula, summed by our own script on the levels and velocities of plane-wave PAW DFT in VASP 6.6.1, in r²SCAN, PBEsol and LDA, all on structures that PBEsol relaxed at 520 eV on 2×2×2 k-points. Each method has one self-consistent run on each cell, on 8 other inequivalent k-points, at 400 eV, with a Gaussian smearing of 0.1 eV and the PBE PAW datasets N, Al and Ta. The runs have no spin, and no moments were tried. A periodic cell conducts perfectly by itself, so each one's conductivity, as a mean over directions, was summed with an added scattering rate η of 0.1 to 0.5 eV (a Lorentzian's half width), and fitted to 1/(ρ + aη) + cη. The result is the cells' mean ρ, and the extrapolation is our own. The atoms are at rest, so it leaves out phonons, as well as grain boundaries, surfaces, spin–orbit coupling and localisation beyond the cell.", "structures found by": "Three supercells of different shapes each had 102 Ta and 102 N sites. In each, 24 random Ta atoms were replaced by Al. Each cell was shaken and relaxed on the learned potential PET-MAD, and PBEsol then relaxed its atoms and its cell. The disorder is frozen in, and wasn't annealed. We didn't calculate whether the crystal would hold so much, or would hold it in this form, so a real film may instead have other defects, clusters or a second phase.", "our tests": "We compared about 680 of our results with about 3 defects for each 100 sites, in PBEsol, with the dilute limit by another method and program, which they needn't match exactly. In hosts with ample carriers, about 530 defects with no spin gave a median of 0.99 times that limit, with four fifths between 0.78 and 1.22 times, and all between 0.3 and 2.5. Another 70 weak scatterers, whose limit is under 5 µΩ·cm, gave 0.8 to 2.3 times, and 34 that were run with spin 0.2 to 1.9. In semimetals and other hosts with few carriers, 46 gave 0.1 to 3.3 times. That leaves out the cases that we call unresolved and ten whose guests lay in another place, and no larger amount was compared. The functionals share these errors, so their spread is no bound on them.", "lab check": "This method narrowly passed its lab check on crystals. r²SCAN (or PBEsol, for three with moments) was off by a factor of 1.32 on average, where our limit for passing is 1.35, against the measured residual resistivities of 21 crystals with 2 to 26% of vacancies or solutes. It gave 0.6 to 1.3 times the measured value, but 3.5 times for one nitride whose perfect crystal is unstable. It put in the right order all ten pairs that differ only in amount, and whose measured values differ by over 20%. None had interstitials or exchanged atoms, and none was of NiAl, TiN, Ru, Mo, Rh or Ir.", "doubts": ["Some of these results are doubtful; see the notes after them."], "results": {"r²SCAN": {"the residual resistivity, in µΩ·cm": 447, "the same from each cell alone, µΩ·cm": [477, 459, 406], "the same from η of 0.2 to 0.6 eV, µΩ·cm": 449, "the same for the perfect crystal, which should give zero, µΩ·cm": 268.8, "states at the Fermi level, per eV and atom": 0.25}, "PBEsol": {"the residual resistivity, in µΩ·cm": 397, "the same from each cell alone, µΩ·cm": [418, 396, 376], "the same from η of 0.2 to 0.6 eV, µΩ·cm": 400, "the same for the perfect crystal, which should give zero, µΩ·cm": 179.2, "states at the Fermi level, per eV and atom": 0.29, "the perfect crystal's states there": 0.033}, "LDA": {"the residual resistivity, in µΩ·cm": 394, "the same from each cell alone, µΩ·cm": [415, 393, 375], "the same from η of 0.2 to 0.6 eV, µΩ·cm": 397, "the same for the perfect crystal, which should give zero, µΩ·cm": 178.3, "states at the Fermi level, per eV and atom": 0.29, "the perfect crystal's states there": 0.033}}, "the methods' range, as % of their mean": 13, "the resistivity over the number of defects for each 100 of all the sites, µΩ·cm": {"r²SCAN": 38, "PBEsol": 34, "LDA": 33}, "each element's rough share of the states at the Fermi level within the atoms' spheres, in r²SCAN, %": {"Ta": 84, "N": 13, "Al": 2}, "the relaxed cells, in PBEsol": {"density, g/cm³": 12.7, "the perfect crystal's density, g/cm³": 15.2, "swelling over the perfect crystal with as many sites, % by volume (unsure by 0.5 points or more)": -2.1, "the largest principal strain of any cell against the perfect crystal, at equal volumes, % (unsure by up to 2 points)": 1.0, "rms move of the atoms from their sites, Å": 0.12, "shortest and typical distance from an atom of the first element to the nearest of the second, Å": {"Al–Al": [2.45, 2.87], "Al–Ta": [2.59, 2.79], "Al–N": [1.86, 2.06], "Ta–Ta": [2.78, 2.84], "Ta–N": [2.1, 2.18], "N–N": [2.6, 2.8]}}, "the first cell": {"vectors, Å": [[8.749, 0.034, -8.471], [5.848, 10.067, 5.622], [7.293, -7.579, 8.503]], "atoms, Å": [["N", 1.43, 0.86, 1.46], ["N", 7.31, -4.19, 7.14], ["N", 5.85, -1.69, 4.25], ["N", 4.37, 0.83, -1.42], ["N", 4.36, 0.82, 1.4], ["N", 4.38, 0.82, 4.25], ["N", 10.19, -4.21, 4.26], ["N", 10.18, -4.21, 7.12], ["N", 2.91, 3.34, 1.42], ["N", 8.72, -1.69, 1.41], ["N", 8.74, -1.7, 4.29], ["N", 8.77, -1.68, 7.14], ["N", 7.31, 0.88, -4.26], ["N", 7.3, 0.88, -1.42], ["N", 7.28, 0.84, 1.41], ["N", 7.29, 0.82, 4.23], ["N", 7.31, 0.83, 7.08], ["N", 5.85, 3.36, 1.39], ["N", 5.85, 3.34, 4.2], ["N", 4.4, 5.86, 4.22], ["N", 13.11, -4.19, 1.43], ["N", 13.19, -4.16, 4.22], ["N", 5.86, 3.37, -1.43], ["N", 11.67, -1.64, -1.36], ["N", 11.66, -1.69, 1.45], ["N", 11.72, -1.68, 4.21], ["N", 11.67, -1.68, 7.11], ["N", 11.67, -1.71, 9.87], ["N", 10.21, 0.9, -4.24], ["N", 10.22, 0.88, -1.35], ["N", 10.13, 0.86, 1.41], ["N", 10.22, 0.81, 4.21], ["N", 10.23, 0.82, 7.04], ["N", 10.27, 0.82, 9.83], ["N", 8.73, 3.38, -1.28], ["N", 8.79, 3.46, 1.44], ["N", 8.77, 3.32, 4.21], ["N", 8.78, 3.35, 7.02], ["N", 7.25, 5.87, 1.35], ["N", 7.34, 5.86, 4.19], ["N", 7.33, 5.87, 7.01], ["N", 16.0, -4.18, 1.6], ["N", 8.81, 3.5, -4.11], ["N", 14.62, -1.6, -1.25], ["N", 14.55, -1.65, 1.66], ["N", 14.88, -1.54, 4.58], ["N", 14.57, -1.71, 7.24], ["N", 13.16, 0.87, -1.42], ["N", 12.83, 0.99, 1.15], ["N", 13.12, 0.78, 4.11], ["N", 13.14, 0.82, 7.08], ["N", 13.16, 0.81, 9.82], ["N", 5.87, 8.41, 4.18], ["N", 11.66, 3.36, -4.22], ["N", 11.66, 3.39, -1.35], ["N", 11.59, 3.53, 1.52], ["N", 11.7, 3.32, 4.19], ["N", 11.7, 3.36, 7.02], ["N", 11.72, 3.36, 9.86], ["N", 10.21, 5.89, -1.48], ["N", 10.07, 5.93, 1.21], ["N", 10.2, 5.77, 4.03], ["N", 10.27, 5.88, 7.0], ["N", 10.24, 5.89, 9.84], ["N", 8.78, 8.36, 4.15], ["N", 2.93, -1.68, 1.41], ["N", 17.51, -1.81, 1.56], ["N", 17.68, -1.66, 4.15], ["N", 16.18, 0.86, 1.33], ["N", 16.18, 0.89, 4.16], ["N", 16.05, 0.7, 6.97], ["N", 8.75, 8.39, 1.33], ["N", 14.58, 3.38, -1.43], ["N", 14.58, 3.38, 1.39], ["N", 14.6, 3.32, 4.2], ["N", 14.6, 3.31, 7.04], ["N", 14.64, 3.28, 9.81], ["N", 8.77, -6.7, 7.08], ["N", 13.14, 5.88, -1.43], ["N", 13.15, 5.89, 1.36], ["N", 13.12, 5.87, 4.25], ["N", 13.14, 5.86, 7.02], ["N", 7.28, -4.15, 4.24], ["N", 11.68, 8.39, 1.37], ["N", 5.81, -1.71, -1.41], ["N", 5.74, -1.68, 1.31], ["N", 19.01, 0.85, 4.19], ["N", 11.68, 8.4, -1.48], ["N", 17.53, 3.39, 1.38], ["N", 17.52, 3.36, 4.21], ["N", 17.49, 3.32, 7.03], ["N", 11.66, -6.74, 4.28], ["N", 16.08, 5.9, 1.39], ["N", 16.06, 5.88, 4.22], ["N", 10.19, -4.21, 1.44], ["N", 14.6, 8.42, -1.45], ["N", 8.76, -1.65, -4.23], ["N", 8.75, -1.68, -1.4], ["N", 20.45, 3.39, 4.22], ["N", 14.59, -6.7, 1.45], ["N", 13.14, -4.15, -1.35], ["N", 11.7, -1.66, -4.25], ["Al", 2.81, 0.07, -0.01], ["Al", 8.78, -5.04, 5.75], ["Al", 7.32, -2.55, 2.95], ["Al", 3.01, 5.08, 2.83], ["Al", 8.75, 0.18, 8.41], ["Al", 7.16, 2.45, -0.07], ["Al", 14.42, -5.12, 2.82], ["Al", 13.12, -2.5, -2.84], ["Al", 12.88, -2.67, 2.79], ["Al", 11.58, -0.01, -0.05], ["Al", 11.68, 0.15, 8.43], ["Al", 10.33, 2.48, -5.6], ["Al", 10.0, 2.52, 0.01], ["Al", 8.68, 4.96, -2.6], ["Al", 8.64, 4.98, 0.12], ["Al", 8.74, 5.08, 2.77], ["Al", 14.74, -0.08, 3.27], ["Al", 14.53, -0.11, 5.96], ["Al", 14.56, -0.07, 8.56], ["Al", 13.15, 2.57, -0.08], ["Al", 11.76, 4.99, 2.98], ["Al", 11.67, 4.91, 5.66], ["Al", 10.1, 7.5, 5.62], ["Al", 16.1, 2.58, 8.51], ["Ta", 7.3, -7.56, 8.49], ["Ta", 5.86, -5.0, 5.67], ["Ta", 4.39, -2.52, 2.8], ["Ta", 8.77, 10.06, 2.79], ["Ta", 2.93, -0.02, 2.82], ["Ta", 8.75, -5.04, 2.86], ["Ta", 8.74, -5.03, 8.56], ["Ta", 7.29, -2.52, 0.03], ["Ta", 7.29, -2.52, 5.72], ["Ta", 18.96, 2.5, 8.46], ["Ta", 5.84, 0.01, -2.83], ["Ta", 5.83, 0.0, -0.01], ["Ta", 5.83, -0.02, 2.82], ["Ta", 5.84, -0.03, 5.69], ["Ta", 4.34, 2.5, 0.0], ["Ta", 4.38, 2.51, 2.82], ["Ta", 11.68, -5.03, 0.02], ["Ta", 11.63, -5.07, 2.85], ["Ta", 11.7, -5.04, 5.67], ["Ta", 10.23, -2.5, -2.81], ["Ta", 10.21, -2.5, 0.02], ["Ta", 10.18, -2.54, 2.85], ["Ta", 10.22, -2.52, 5.69], ["Ta", 10.19, -2.56, 8.54], ["Ta", 8.75, 0.01, -5.65], ["Ta", 8.77, 0.03, -2.81], ["Ta", 8.71, -0.03, 0.01], ["Ta", 8.74, -0.01, 2.82], ["Ta", 8.77, -0.03, 5.67], ["Ta", 7.32, 2.55, -2.84], ["Ta", 7.3, 2.52, 2.78], ["Ta", 7.3, 2.51, 5.63], ["Ta", 13.08, -2.56, 8.5], ["Ta", 5.85, 5.05, 2.78], ["Ta", 5.87, 5.03, 5.61], ["Ta", 14.59, -5.0, 0.06], ["Ta", 13.14, -2.47, 0.06], ["Ta", 13.17, -2.51, 5.68], ["Ta", 11.68, 0.03, -2.8], ["Ta", 11.63, 0.02, 2.75], ["Ta", 11.7, -0.03, 5.63], ["Ta", 11.71, -0.01, 11.24], ["Ta", 10.21, 2.55, -2.77], ["Ta", 10.21, 2.51, 2.78], ["Ta", 10.23, 2.49, 5.61], ["Ta", 10.24, 2.54, 8.43], ["Ta", 8.8, 5.02, 5.57], ["Ta", 8.8, 5.03, 8.42], ["Ta", 7.32, 7.57, 2.77], ["Ta", 7.34, 7.55, 5.59], ["Ta", 16.02, -2.49, 0.15], ["Ta", 16.08, -2.48, 2.99], ["Ta", 14.53, 0.1, 0.16], ["Ta", 13.12, 2.53, -2.81], ["Ta", 13.11, 2.49, 2.73], ["Ta", 13.15, 2.45, 5.59], ["Ta", 13.14, 2.52, 8.43], ["Ta", 13.18, 2.51, 11.26], ["Ta", 11.69, 5.05, -2.84], ["Ta", 11.65, 5.08, 0.02], ["Ta", 11.7, 5.04, 8.44], ["Ta", 10.21, 7.58, -0.09], ["Ta", 10.21, 7.5, 2.75], ["Ta", 17.58, -0.01, 2.76], ["Ta", 17.54, -0.02, 5.58], ["Ta", 16.06, 2.55, -0.02], ["Ta", 16.07, 2.51, 2.78], ["Ta", 16.06, 2.46, 5.63], ["Ta", 14.6, 5.07, -0.02], ["Ta", 14.61, 5.04, 2.81], ["Ta", 14.58, 5.01, 5.65], ["Ta", 13.16, 7.58, -2.88], ["Ta", 13.14, 7.57, -0.03], ["Ta", 13.14, 7.54, 2.81], ["Ta", 19.01, 2.54, 2.79], ["Ta", 18.98, 2.53, 5.63], ["Ta", 17.54, 5.07, 2.81], ["Ta", 16.08, 7.59, -0.04]]}, "notes_on_the_results": {"doubts": ["Above about 300 µΩ·cm, localisation and the functionals' too small gaps matter, so the true value may be far higher.", "The perfect crystal should give zero, but gives 270 µΩ·cm in r²SCAN, 180 µΩ·cm in PBEsol and 180 µΩ·cm in LDA, as the fit can take low transitions between a crystal's own bands for scattering. But these cells' spectrum in PBEsol is flat on average up to 0.3 eV, and each method's value is within 10% of what its lowest 0.05 eV gives with no fit, so the fit probably doesn't err so here.", "The perfect crystal has few or slow carriers, which so few k-points sample poorly, so with few or weak defects the value may be off severalfold."]}, "run_times": ["relaxations with the learned potential PET-MAD, and not DFT, 4 runs (204 atoms): 33 to 89 s each on 4 vCPUs (AMD EPYC).", "PBEsol relaxation, in VASP, 9 runs (204 atoms): 416 to 4,114 s each on 32 vCPUs (AMD EPYC, Intel Xeon).", "r²SCAN single point with optical matrix elements, in VASP, 6 runs (204 atoms): 931 to 1,828 s each on 32 vCPUs (AMD EPYC, Intel Xeon).", "PBEsol single point with optical matrix elements, in VASP, 6 runs (204 atoms): 705 to 1,326 s each on 32 vCPUs (AMD EPYC, Intel Xeon).", "LDA single point with optical matrix elements, in VASP, 6 runs (204 atoms): 591 to 1,220 s each on 32 vCPUs (AMD EPYC)."]}